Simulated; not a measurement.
{"formula": "Bi2O2(SeO4)", "space_group": "Ccce", "property": "point defect", "of": {"defect": "interstitial Li"}, "method": {"name": "r²SCAN supercell at one k-point, searched from several starting structures in PBEsol, corrected for its size, and set against HSE06's band edges", "program": "VASP 6.6.1, with our DFT code for the band edges and the permittivity, and pydefect 0.10.1 for the correction"}, "notes": ["Charges from +1 to −1 were calculated, in a supercell of 72 atoms whose images lie 10.0 Å apart. There, at one mean-value k-point, away from Γ, VASP relaxed six defect structures with PBEsol, and then, with r²SCAN, the best at each charge that the defect held. A relaxation stops, often at its first step in the second functional, once it is predicted to gain under 4 meV more in the first or 8 meV in the second, and that gain is counted. One that runs out of steps may have up to 50 meV left. The size correction (after Kumagai and Oba) uses a static permittivity of 23 to 63 by axis.", "By these energies the crystal can't form from O₂ at 1000 K and 1 bar (−1.10 eV for O), so, of the growths that its competing phases allow, the one that needs the least of that gas is taken, whether or not it is the best. These energies put the crystal 9 meV per atom above its competing phases of other formulas, which is within the functional's error, so it is taken as level with them, which narrows the chemical potentials' range or fixes them. From its element at 0 K, whatever else that would form, it costs 3.89 eV less.", "Only its likeliest places were calculated, so a lower one may have been missed. Only the nearest neighbours are listed, so longer bonds may be left out. In such a compound of Bi, HSE06's gap may be too wide as well as too narrow, and the levels' depths err with it. The edges' error also passes into the formation energies of charged states, and of those with a shallow or localised carrier.", "The remaining notes are on the crystal's structure and ground state.", "With spin–orbit coupling a gap in r²SCAN is usually too narrow, so it needn't be nearer the real one than the gap without."], "caution": "Some of these results are doubtful; see the notes after them.", "structure": {"origin_choice": 2, "cell": {"a": 5.727, "b": 15.221, "c": 5.746}, "sites": [["Bi", "8f", 0, 0.5788, 0.25], ["Se", "4a", 0, 0.25, 0.25], ["O", "8h", 0.25, 0, 0.0116], ["O", "16i", 0.1569, 0.1803, 0.4063]], "relaxed_in": "r²SCAN", "starting_structure": "a guess, made by putting other elements into another crystal's structure, and relaxing or resizing it with learned potentials"}, "values": {"host_band_gap_eV": 3.53, "stable_charges": [1, 0], "further_charges_may_be_stable": true, "transition_levels": [{"charges": "+1/0", "above_valence_band_eV": null, "below_conduction_band_eV": null}], "formation_energy_with_fermi_level_at_valence_band_top_eV": {"+1": -0.13, "0": null}, "formation_energy_with_fermi_level_in_mid_gap_eV": 1.63, "growth_for_these_energies": {"chemical_potentials_from_elements_at_0_K_eV": {"Li": -3.89}, "in_equilibrium_with": ["the phases into which the crystal would decompose, in its place", "solid Bi₁₄O₁₆(SeO₄)₅ (structure by analogy)", "solid Bi₂O(SeO₄)₂ (structure by analogy)", "solid Bi₂O₂(SeO₃) from the Materials Project", "solid Li₂SeO₄ from the Materials Project"]}}, "ground_state": {"method": "r²SCAN", "program": "our DFT code", "energy_above_hull_meV_per_atom": 9, "magnetic_order": "none"}, "notes_on_the_results": {"notes": ["Aligned by the mean electrostatic potential, HSE06's valence-band top lies 0.53 eV below r²SCAN's, and its conduction-band bottom 0.29 eV above r²SCAN's, whose gap is 2.70 eV with the supercell's settings. These values leave out spin–orbit coupling, which narrows the ground state's gap by 0.48 eV. Unless it is said below, a deep level stays put while those edges move, so its depth changes by that edge's shift.", "The level (+1/0) isn't settled: at a charge of 0, the search for a trapped electron found only one that has at most a quarter of its orbital on any one atom, and whose depth this method can't give. Such a carrier can still be a small polaron that one atom shares with its neighbours. By r²SCAN or r²SCAN+rVV10, with the self-interaction taken out, most that we examined had over two thirds of their orbital on seven atoms. It isn't known whether the defect can turn negative.", "At a charge of +1, it has 8 O at 2.30 to 2.38 Å.", "These further numbers aren't settled. At a charge of 0 the search for a trapped electron found one that is bound by 0.69 eV, but only 23% of it lies on its leading atom. The distortion that traps the electron costs 1.68 eV, so that its light would peak at 1.16 eV.", "These numbers aren't settled, and are only for information. With the Fermi level at the valence-band top, the formation energy came out at 3.39 eV or less at a charge of 0. A bound isn't a run's energy, but that of the next charge with a weakly bound carrier added.", "With the Fermi level less than 0.13 eV above the valence-band top its energy is below zero, so it would form until it had pushed the Fermi level back.", "The remaining notes are on the crystal's structure and ground state.", "Without spin–orbit coupling, a wide gap in r²SCAN of an oxide of Bi is typically within about 10% of the measured edge of absorption."], "on_the_method": {"known_error": "This sort of defect wasn't checked systematically, but donors' levels deeper than 0.1 eV were 0.4 eV from measured ones on average, and anion vacancies' 0.6 eV; formation energies were 0.5 eV off for Schottky and Frenkel pairs, nearly all in halides, and a like calculation of neutral oxygen vacancies was 0.8 eV off."}}, "run_times": {"this_property": ["Our DFT code, r²SCAN single point, 2 runs (18 atoms): 10 s (36 k-points) and 22 s (160 k-points) on 4 vCPUs (AMD EPYC).", "Our DFT code, HSE06 single point with band energies (18 atoms, 36 k-points, bands at 3 k-points): 70 s on 16 vCPUs (AMD EPYC).", "Our DFT code, r²SCAN single point with band energies (18 atoms, 72 k-points, bands at 4 k-points): 17 s on 4 vCPUs (AMD EPYC).", "Our DFT code, r²SCAN DFPT Γ-point phonons, permittivity and Born charges with their ground state (18 atoms, 75 k-points, further k-points of its own for the field's response): 56 s on 16 vCPUs (AMD EPYC).", "pydefect, finite-size charge corrections, 10 runs: 2 to 4 s each on 4 vCPUs (AMD EPYC), summing to 22 s.", "Its runs, timed or not, include those on the perfect crystal, and any on an element, but not those behind its hull of competing phases."]}}